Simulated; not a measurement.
{"formula": "YGe3", "space_group": "Cmcm", "property": "a calculation that gave no result", "of": {"calculation": "a search for hops corrected by DFT", "settings": {"ion": "Ge", "by": "vacancy", "directions": 3}}, "method": {"name": "a search for hops corrected by DFT, for the crystal as relaxed in r²SCAN", "program": "UPET 0.3.1, and the DFT code"}, "structure": {"cell": {"a": 4.017, "b": 21.13, "c": 3.896}, "sites": [["Y", "4c", 0, 0.0838, 0.25], ["Ge", "4c", 0, 0.4622, 0.25], ["Ge", "4c", 0, 0.6904, 0.25], ["Ge", "4c", 0, 0.8074, 0.25]], "relaxed_in": "r²SCAN", "starting_structure": "a calculated one from the Materials Project"}, "ground_state": {"method": "r²SCAN", "program": "dft", "energy_above_hull_meV_per_atom": 43, "magnetic_order": "none"}, "notes_on_the_results": {"notes": ["No barrier is given for Ge by vacancies in all three directions, since DFT moves the atoms at the two ends of one hop by over a third of its length in all, so one end may have slid into the other. The search ran in the learned potential PET-MAD, in a supercell of 72 atoms that repeats every 11.7 Å, with the crystal's lattice held. The vacancy is neutral, since the crystal is a metal. In PET-MAD the perfect supercell is slightly unstable: relaxed from small random shifts, its atoms end up to 0.13 Å from their sites, and its energy falls by 0.8 meV per atom, or 0.05 eV in all. The hops are those of the distorted supercell, with one of each kind standing for the rest. As the potential relaxes it in this supercell, without DFT, the vacancy is lowest at Ge1. It is 0.01 eV higher at Ge3; 0.09 eV higher when split, with one Ge between two empty sites, Ge2 and Ge3, that lie 2.80 Å apart (that Ge has 3 Ge at 2.50 to 2.71 Å and 1 Y at 3.01 Å); 0.11 eV higher at Ge2; and 0.14 eV higher when split, with one Ge between two empty sites, Ge2 and Ge3, that lie 2.80 Å apart (that Ge has 4 Ge at 2.50 to 2.89 Å and 1 Y at 3.01 Å). In r²SCAN, Ge3 is the lowest, and the split form on Ge2/Ge3 is 0.25 eV higher, Ge2 is 0.26 eV higher, the split form on Ge2/Ge3 is 0.26 eV higher and Ge1 is 0.32 eV higher. Energies are counted from the vacancy's lowest form, and the potential's values, in the same supercell, are in brackets. Those values and all of the potential's other figures below come from structures that the potential relaxed and DFT didn't. The vacancy's hop calculated in r²SCAN is one from Ge2 to Ge1, of 3.77 Å in the bc plane, with its saddle at 1.34 eV (0.92). The potential's own energies, on structures that it relaxed and DFT didn't, give 0.92 eV in this supercell. Taken as they stand, DFT's give a path in all three directions at 1.34 eV. That figure fails a check, so it may be far off, and doesn't count as a value. The path also needs 5 other kinds of hop, with lower saddles, which only the potential calculated. In the supercell the potential has 0.18 eV for the saddle that limits its own easiest path, and on the same structures, with no atom moved, a second potential, PET-OMat, has −0.04 eV."]}, "run_times": {"this_calculation": ["The learned potential PET-MAD, relaxations and nudged elastic bands for a vacancy's hops, then single points of the smaller cell in PET-OMat (71 atoms, at least 16 paths, minima and saddles relaxed again with 287 atoms): 27 min on 16 vCPUs (AMD EPYC).", "The learned potential PET-MAD, finite-difference Hessian to precondition DFT's steps, 6 runs (71 atoms): 39 to 78 s each on 4 vCPUs, summing to 6.5 min.", "r²SCAN single point, 19 runs (71 atoms, 36 k-points): 84 s to 4.7 min each on 16 vCPUs (AMD EPYC), summing to 42 min.", "Together these used 19 vCPU-hours."]}}